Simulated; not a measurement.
{"formula": "FrLiCdSe2", "space_group": "I-4m2", "property": "electric field gradients and quadrupole couplings", "method": {"name": "r²SCAN+rVV10", "program": "dft", "known_error": "In our tests on 74 crystals, 83 quadrupole couplings of various elements lay typically 10% from the measured ones, and within 25% four times in five, though small ones can be far off."}, "notes": ["The gradients are for atoms at rest. Vzz is the tensor's principal value of largest size. A coupling is the size of eQVzz/h, for the isotope's tabulated quadrupole moment Q (Stone, IAEA, INDC(NDS)-0833, 2021).", "We haven't compared a gradient at Fr with measurement, so the known error doesn't cover it.", "The values leave out spin–orbit coupling.", "The remaining notes are on the crystal's structure and ground state.", "Nearly all the compounds of Fr from which the hull is built are copies of like elements' compounds, so a missing competing phase is likelier than usual.", "The gap in r²SCAN+rVV10 is typically 20 to 30% too narrow, by our tests.", "With spin–orbit coupling a gap in r²SCAN+rVV10 is usually too narrow, so it needn't be nearer the real one than the gap without."], "caution": "Some of these results are doubtful; see the notes after them.", "structure": {"cell": {"a": 4.395, "c": 14.835}, "sites": [["Fr", "2a", 0, 0, 0], ["Li", "2c", 0, 0.5, 0.25], ["Cd", "2d", 0, 0.5, 0.75], ["Se", "4e", 0, 0, 0.3512]], "relaxed_in": "r²SCAN+rVV10", "starting_structure": "a guess, made by putting other elements into another crystal's structure, with its cell estimated from like compounds, by learned potentials and a fit to DFT's volumes"}, "values": {"sites": {"Fr": {"Vzz_1e21_V_per_m2": -4.22, "asymmetry": 0.0}, "Li": {"Vzz_1e21_V_per_m2": -0.025, "asymmetry": 0.0, "Vzz_axis": "along c", "isotope": "7Li", "quadrupole_coupling_size_MHz": 0.024, "highest_NQR_line_MHz": 0.012}, "Cd": {"Vzz_1e21_V_per_m2": 3.07, "asymmetry": 0.0}, "Se": {"Vzz_1e21_V_per_m2": -13.6, "asymmetry": 0.94}}}, "ground_state": {"method": "r²SCAN+rVV10", "program": "dft", "energy_above_hull_meV_per_atom": 0, "magnetic_order": "none"}, "notes_on_the_results": {"notes": ["Where the asymmetry is near 1, Vzz's sign and axis say little."]}, "run_times": {"this_property": ["r²SCAN+rVV10 single point with electric field gradients (5 atoms, 288 k-points): 16 s on 4 vCPUs (Intel Xeon)."]}}